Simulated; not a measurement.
{"formula": "Y3AuIn3Ge2", "space_group": "P-62m", "property": "Bader charges", "method": {"name": "r²SCAN, with Bader's analysis of the density", "program": "our DFT code", "known_error": "In our tests on over 100 crystals, our DFT code's and VASP's mean charges of an element differed by 0.01 e in the median, and by about 0.3 e at most, in perchlorates, where our DFT code's match a calculation with all the electrons."}, "notes": ["A Bader charge is not an oxidation state: in a salt it's usually smaller, and in an alloy it also counts how the atoms share the space.", "Our own script averages the atoms' charges, and gives any maximum of the density on a bond between two like atoms of a non-metal or metalloid to those atoms.", "Electrons between the atoms, as in an electride, count as an atom's unless the density has a maximum there.", "The values leave out spin–orbit coupling."], "values": {"mean_charges_e": {"Y": 1.6, "Au": -1.43, "In": -0.11, "Ge": -1.52}, "mean_basin_volumes_Å3": {"Y": 17.2, "Au": 25.9, "In": 23.6, "Ge": 28.7}}, "structure": {"cell": {"a": 7.407, "c": 4.326}, "sites": [["Y", "3f", 0.4074, 0, 0], ["Au", "1a", 0, 0, 0], ["In", "3g", 0.7506, 0, 0.5], ["Ge", "2d", "1/3", "2/3", 0.5]], "relaxed_in": "r²SCAN", "starting_structure": "a calculated one from the Alexandria database"}, "ground_state": {"method": "r²SCAN", "program": "our DFT code", "energy_above_hull_meV_per_atom": 47, "magnetic_order": "none"}, "run_times": {"this_property": ["Our DFT code, r²SCAN single point with Bader charges (9 atoms, 588 k-points): 26 s on 4 vCPUs (AMD EPYC)."]}}